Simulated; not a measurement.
{"formula": "BaSr2CaNi", "space_group": "P4/mmm", "property": "relaxed structure and formation energy", "method": {"name": "r²SCAN", "program": "dft", "known_error": "On alloys and other crystals with few anions or none in our tests, it missed measured formation enthalpies by 0.05 eV per atom and volumes by 1.5% on average. Its competing phases and elements may have used any of our builds. Put on one zero, their energies agreed within 0.13 meV per atom in nine of ten, but about one magnetic run in fifty ended in another state."}, "notes": ["A learned potential took the relaxation's first steps, and DFT finished it. No distortion of lower symmetry was looked for, except any that an order of spins or orbitals brings, so the crystal may be unstable against one.", "The hull is built from a list of measured and predicted phases of these elements, in the same method. Most of those were relaxed by a learned potential and then loosely by DFT, which in a few left the potential's cell as it was.", "In our tests the cohesive energies of 22 transition metals missed by 0.4 eV per atom on average, and a compound carries its elements' errors in proportion.", "The states at the Fermi level are averaged over about 0.1 eV.", "Our list of phases has no other structure of this formula, so none was compared."], "structure": {"cell": {"a": 6.009, "c": 6.057}, "sites": [["Ba", "1a", 0, 0, 0], ["Sr", "2e", 0, 0.5, 0.5], ["Ca", "1c", 0.5, 0.5, 0], ["Ni", "1b", 0, 0, 0.5]], "relaxed_in": "r²SCAN", "before_relaxation": {"source": "a calculated one from the Alexandria database", "space_group": "P4/mmm", "cell": {"a": 5.984, "c": 6.103}, "sites": [["Ba", "1a", 0, 0, 0], ["Sr", "2e", 0, 0.5, 0.5], ["Ca", "1c", 0.5, 0.5, 0], ["Ni", "1b", 0, 0, 0.5]]}}, "values": {"formation_energy_eV_per_atom": 0.056, "energy_above_hull_meV_per_atom": 109, "cohesive_energy_eV_per_atom": 2.42, "band_gap_eV": 0.0, "states_at_fermi_level_per_eV_per_atom": 0.7, "unenhanced_sommerfeld_coefficient_mJ_per_K2_per_mol_of_atoms": 1.66, "density_g_per_cm3": 3.12, "volume_Å3_per_atom": 43.74, "magnetic_order": "none", "dimensions_of_bonding": 3, "is_polar": false, "nearest_neighbours_Å": {"Sr–Ni": 3.0, "Ba–Ni": 3.03, "Ba–Ca": 4.25}, "neighbours": {"Ba": "2 Ni at 3.03 Å (180° apart), 4 Ca at 4.25 Å and 8 Sr at 4.27 Å", "Sr": "2 Ni at 3.00 Å (180° apart), 4 Sr at 4.25 Å, 4 Ba at 4.27 Å and 4 Ca at 4.27 Å", "Ca": "4 Ba at 4.25 Å and 8 Sr at 4.27 Å [cuboctahedron]", "Ni": "4 Sr at 3.00 Å and 2 Ba at 3.03 Å"}, "lowest_mixture_of_other_formulas": [{"formula": "CaNi", "space_group": "R-3m", "share_of_atoms": 0.4, "formation_energy_eV_per_atom": -0.114, "structure_is_from": "Alexandria"}, {"formula": "BaSr17", "space_group": "C2/m", "share_of_atoms": 0.395, "formation_energy_eV_per_atom": -0.006, "structure_is_by_analogy": true}, {"formula": "Ba13Sr2", "space_group": "P-1", "share_of_atoms": 0.205, "formation_energy_eV_per_atom": -0.022, "structure_is_from": "Alexandria"}], "energy_above_that_mixture_meV_per_atom": 109}, "notes_on_the_results": {"notes": ["The formation energy is relative to bcc Ba, fcc Sr (ferromagnetic in r²SCAN, unlike the real metal; the moments lower that metal by about 8 meV per Sr atom), fcc Ca and ferromagnetic fcc Ni.", "No lower state came from starting with parallel or opposed spins. The first, coarse run had moments, which died in the relaxation."]}, "run_times": {"relaxation_and_ground_state": ["The learned potential PET-OMat, first guess at the structure, which DFT may not use (5 atoms): 8 s on 4 vCPUs (AMD EPYC).", "r²SCAN single point, 10 runs: from 14 s (5 atoms, 200 k-points, light settings) to 65 s (10 atoms, 5×5×5 k-mesh, spin-polarised, light settings) on 4 vCPUs (Intel Xeon), summing to 4.6 min.", "r²SCAN single point (10 atoms, 128 k-points, spin-polarised, light settings): 14 s on 16 vCPUs (Intel Xeon).", "r²SCAN relaxation, 3 runs (5 atoms, 5 steps): from 11 s (392 k-points) to 18 s (192 k-points, spin-polarised) on 16 vCPUs (Intel Xeon), summing to 43 s.", "r²SCAN single point with band energies (5 atoms, 200 k-points, bands at 113 k-points): 19 s on 4 vCPUs (Intel Xeon).", "Together these used 35 vCPU-minutes."]}}